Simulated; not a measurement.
{"formula": "La2YAl2", "space_group": "Immm", "property": "electric field gradients and quadrupole couplings", "method": {"name": "r²SCAN", "program": "dft", "known_error": "In our tests on 74 crystals, 83 quadrupole couplings of various elements lay typically 10% from the measured ones, and within 25% four times in five, though small ones can be far off."}, "notes": ["The gradients are for atoms at rest. Vzz is the tensor's principal value of largest size. A coupling is the size of eQVzz/h, for the isotope's tabulated quadrupole moment Q (Stone, IAEA, INDC(NDS)-0833, 2021)."], "caution": "Some of these results are doubtful; see the notes after them.", "values": {"sites": {"La": {"Vzz_1e21_V_per_m2": 19.6, "asymmetry": 0.74, "isotope": "139La", "quadrupole_coupling_size_MHz": 97.7, "highest_NQR_line_MHz": 19.7}, "Y": {"Vzz_1e21_V_per_m2": 11.5, "asymmetry": 0.7}, "Al": {"Vzz_1e21_V_per_m2": 1.19, "asymmetry": 0.96, "Vzz_axis": "along c", "isotope": "27Al", "quadrupole_coupling_size_MHz": 4.23, "highest_NQR_line_MHz": 1.13}}}, "structure": {"cell": {"a": 5.085, "b": 6.973, "c": 8.03}, "sites": [["La", "4i", 0, 0, 0.3057], ["Y", "2b", 0, 0.5, 0.5], ["Al", "4g", 0, 0.3039, 0]], "relaxed_in": "r²SCAN", "starting_structure": "a calculated one from the Alexandria database"}, "ground_state": {"method": "r²SCAN", "program": "dft", "energy_above_hull_meV_per_atom": 42, "magnetic_order": "none"}, "notes_on_the_results": {"notes": ["By Löwdin's projections, Al's p orbital along the axis of Vzz holds 0.76 electrons, and the two across it 0.78 each on average. These counts move charge from anions to cations, so they compare only between sites with like neighbours, and to about 0.03 electron. In our tests an imbalance of under 0.2 electron followed the gradient poorly.", "At La and Y, a coarser mesh of k-points may change the gradient by up to a quarter, or by 0.04 × 10²¹ V/m² where it is small.", "Where the asymmetry is near 1, Vzz's sign and axis say little."]}, "run_times": {"this_property": ["r²SCAN single point with electric field gradients (5 atoms, 2,880 k-points): 11 s on 16 vCPUs (AMD EPYC).", "r²SCAN single point with electric field gradients (5 atoms, 1,296 k-points): 24 s on 4 vCPUs (Intel Xeon).", "r²SCAN single point (5 atoms, 600 k-points): 15 s on 4 vCPUs (AMD EPYC).", "Together these used 5.5 vCPU-minutes."]}}